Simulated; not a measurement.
{"formula": "Cs2FeCr(CN)6", "space_group": "Fm-3m", "property": "refractive index and optical absorption", "method": {"name": "r²SCAN by independent particles, moved to HSE06's gap, without excitons, local fields, phonons or spin–orbit coupling", "program": "dft", "known_error": "In our test on pyrite, in which so large a shift was set by d levels, this method put the edge of absorption over 1 eV too high."}, "notes": ["HSE06 can open a false gap in a magnetic chalcogenide, pnictide or intermetallic compound of V, Cr, Fe, Co or Ni that is really a metal, or make a real gap far too wide: in one of our tests three times the measured one.", "The onsets share the error of HSE06's gap. In our tests on 44 magnetic insulators of 3d metals, HSE06 missed the measured gap, mostly an edge of absorption, by 0.7 eV on average, and was usually too wide.", "The remaining notes are on the crystal's structure and ground state.", "r²SCAN can choose the wrong magnetic order, or give one to a crystal that really has none."], "caution": "Some of these results are doubtful; see the notes after them.", "structure": {"cell": {"a": 10.133}, "sites": [["Cs", "8c", 0.25, 0.25, 0.25], ["Fe", "4a", 0, 0, 0], ["Cr", "4b", 0.5, 0.5, 0.5], ["C", "24e", 0.1861, 0, 0], ["N", "24e", 0.3017, 0, 0]], "relaxed_in": "r²SCAN", "starting_structure": "a calculated one from the Open Quantum Materials Database"}, "values": {"refractive_index_at_long_wavelengths": 2.01, "electronic_permittivity": 4.03, "refractive_index_at_589_nm": 1.68, "abbe_number": null, "onset_of_direct_absorption_at_1_per_μm_eV": 1.86, "onset_above_band_gap_eV": 0.1, "onset_of_direct_absorption_at_10_per_μm_eV": 1.87, "direct_absorption_at_589_nm_per_μm": 4.7, "efficiency_of_an_ideal_solar_cell_0.5_μm_thick_by_direct_absorption_percent": 10.0}, "ground_state": {"method": "r²SCAN", "program": "dft", "energy_above_hull_meV_per_atom": 43, "magnetic_order": "ferromagnetic", "kind_of_order_is_decided_in_this_method": false}, "notes_on_the_results": {"notes": ["The shift to HSE06's gap, of 1.33 eV, is probably set by d or f levels. It would then be false for the other transitions, and this spectrum far from the real one.", "Every transition is moved up by 1.33 eV, which makes the least direct gap 1.86 eV, as in HSE06. The band gap in HSE06 is 1.76 eV, and without phonons nothing is absorbed between the two.", "The transition across r²SCAN's least direct gap, at Γ, is forbidden or nearly so: its Kane energy 2|p|²/m is under 0.01 eV. The first transition at that point whose mean Kane energy is 1 eV or more lies 2.88 eV higher. But absorption is strong just above that gap, so the transition across the least direct gap doesn't describe the edge.", "Up to 9 eV, the mean ε₂, smoothed by 0.1 eV, has 5 peaks, of which the lowest in energy and the most prominent are 2.9 at 3.9 eV, 4.0 at 4.7 eV, 3.2 at 7.2 eV and 4.0 at 8.3 eV.", "Light of 589 nm lies above the direct gap, so the index there is the real part of a complex one, which we haven't tested and which can change fast with the wavelength. The mean index doesn't rise from 656 nm to 486, where it is 2.90 and 2.00, so it has no Abbe number.", "Sunlight (AM1.5G) offers 20.7 mA/cm² above the band gap of 1.76 eV, of which a film 500 nm thick on a mirror, with no reflection at its front, absorbs 7.6 by direct transitions. With only the radiative loss of a perfect absorber with that gap, a film's efficiency would be 10.0%. That is as uncertain as the absorption near the edge.", "The shift exceeds the gap that it corrects, so the strength of the absorption near the edge is uncertain. Where that absorption is strong, the index is uncertain too, even at long wavelengths. In a magnet one shift for all transitions is crude, and those within an ion's own shell, which colour many such crystals, are missing. Its magnetic order, with its orbitals, has less symmetry than the given structure, and so adds to any difference between polarisations. Domains, or warmth, would average that part out.", "The order of its spins splits polarisations that the given structure makes alike, so the spread of the onsets is unsure, and the birefringence may owe something to that order.", "If this gap lies between the filled and the empty d levels of Fe, HSE06 may overstate it, since in pyrite it sets such levels over 1 eV farther apart than GW does (Zhang and Jiang, 2021, Front. Chem. 9, 747972). The onsets would then be too high, and the index too low.", "The remaining notes are on the crystal's structure and ground state.", "A distortion to a lower symmetry strains the crystal by up to 1.0% and shifts atoms by up to 0.04 Å, which is averaged out in the structure that is given.", "Without a U, the gap in r²SCAN of a compound with moments on an open d shell can be several times too narrow."]}, "run_times": {"this_property": ["HSE06 single point with band energies (16 atoms, 3×3×3 k-mesh, bands at 5 k-points, spin-polarised): 30 s on 16 vCPUs (Intel Xeon).", "r²SCAN single point with independent-particle optics (16 atoms, 175 k-points, 116 bands, k·p interpolation between the k-points, spin-polarised): 14 s on 16 vCPUs (AMD EPYC).", "r²SCAN single point with independent-particle optics (16 atoms, 175 k-points, 1 k-point for the optics, 32 empty bands, spin-polarised): 23 s on 16 vCPUs (Intel Xeon).", "Together these used 18 vCPU-minutes."]}}